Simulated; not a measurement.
{"formula": "ZrCoRhGa", "space_group": "F-43m", "property": "relaxed structure and formation energy", "method": {"name": "r²SCAN", "program": "dft", "known_error": "On magnetic metals in our tests, it missed measured formation enthalpies by 0.08 eV per atom and volumes by 2% on average. Its competing phases and elements may have used any of our builds. Put on one zero, their energies agreed within 0.13 meV per atom in nine of ten, but about one magnetic run in fifty ended in another state."}, "notes": ["A learned potential took the relaxation's first steps, and DFT finished it. No distortion of lower symmetry was looked for, except any that an order of spins or orbitals brings, so the crystal may be unstable against one.", "The hull is built from a list of measured and predicted phases of these elements, in the same method. Most of those were relaxed by a learned potential and then loosely by DFT, which in a few left the potential's cell as it was.", "In our tests the cohesive energies of 22 transition metals missed by 0.4 eV per atom on average, and a compound carries its elements' errors in proportion.", "The states at the Fermi level are averaged over about 0.1 eV.", "Our list of phases has no other structure of this formula, so none was compared.", "r²SCAN puts the magnetic metals Cr, Fe and Co too low in energy beside many of their compounds, so one that has been made can seem unstable, most of all where that element is among its competing phases. In our tests, the formation energies of CoSb, Co₂P, Zr₂Co, HfCo₂, FeGe, FeSi and Cr₃Si lay about 0.1 to 0.2 eV per atom above measured ones, but those of Pt's alloys with Cr or Fe (CrPt₃, FePt, FePt₃ and Fe₃Pt) lay about as far below.", "r²SCAN can give a metal moments that are too large, or that the real one lacks, and can choose the wrong order."], "structure": {"cell": {"a": 6.198}, "sites": [["Zr", "4a", 0, 0, 0], ["Co", "4c", 0.25, 0.25, 0.25], ["Rh", "4d", 0.75, 0.75, 0.75], ["Ga", "4b", 0.5, 0.5, 0.5]], "relaxed_in": "r²SCAN", "before_relaxation": {"source": "a calculated one from the Open Quantum Materials Database", "space_group": "F-43m", "cell": {"a": 6.241}, "sites": [["Zr", "4a", 0, 0, 0], ["Co", "4c", 0.25, 0.25, 0.25], ["Rh", "4d", 0.75, 0.75, 0.75], ["Ga", "4b", 0.5, 0.5, 0.5]]}}, "values": {"formation_energy_eV_per_atom": -0.679, "energy_above_hull_meV_per_atom": 10, "cohesive_energy_eV_per_atom": 5.35, "band_gap_eV": 0.0, "states_at_fermi_level_per_eV_per_atom": 0.3, "unenhanced_sommerfeld_coefficient_mJ_per_K2_per_mol_of_atoms": 0.7, "density_g_per_cm3": 9.01, "volume_Å3_per_atom": 14.88, "magnetic_order": "antiferromagnetic", "kind_of_order_is_decided_in_this_method": true, "net_moment_μB_per_formula_unit": 0.0, "dimensions_of_bonding": 3, "is_polar": false, "nearest_neighbours_Å": {"Co–Ga": 2.68, "Zr–Co": 2.68, "Zr–Rh": 2.68}, "neighbours": {"Zr": "4 Co at 2.68 Å, 4 Rh at 2.68 Å and 6 Ga at 3.10 Å", "Co": "4 Zr at 2.68 Å, 4 Ga at 2.68 Å and 6 Rh at 3.10 Å", "Rh": "4 Zr at 2.68 Å, 4 Ga at 2.68 Å and 6 Co at 3.10 Å", "Ga": "4 Co at 2.68 Å, 4 Rh at 2.68 Å and 6 Zr at 3.10 Å"}, "lowest_mixture_of_other_formulas": [{"formula": "Co2ZrGa", "space_group": "Fm-3m", "share_of_atoms": 0.5, "formation_energy_eV_per_atom": -0.434, "structure_is_from": "the Materials Project"}, {"formula": "Rh2ZrGa", "space_group": "I4/mmm", "share_of_atoms": 0.5, "formation_energy_eV_per_atom": -0.945, "structure_is_from": "OQMD"}], "energy_above_that_mixture_meV_per_atom": 10}, "notes_on_the_results": {"notes": ["The formation energy is relative to ω-Zr (lower in r²SCAN than its usual form), ferromagnetic fcc Co (lower in r²SCAN than its usual form), fcc Rh and α-Ga.", "Its electrons could fill whole bands, but these overlap the next by at least 0.97 eV."]}, "run_times": {"relaxation_and_ground_state": ["The learned potential PET-OMat, first guess at the structure, which DFT may not use (4 atoms): 9 s on 4 vCPUs (AMD EPYC).", "r²SCAN single point, 7 runs: from 5 s (4 atoms, 8×8×8 k-mesh, light settings) to 38 s (8 atoms, 720 k-points, spin-polarised) on 4 vCPUs (AMD EPYC), summing to 1.9 min.", "r²SCAN relaxation (4 atoms, 9×9×9 k-mesh, spin-polarised, 4 steps): 12 s on 4 vCPUs (AMD EPYC).", "r²SCAN relaxation (4 atoms, 15×15×15 k-mesh, spin-polarised, 4 steps): 13 s on 16 vCPUs (AMD EPYC).", "r²SCAN single point with band energies (8 atoms, 720 k-points, bands at 186 k-points, spin-polarised): 21 s on 16 vCPUs (AMD EPYC).", "Together these used 18 vCPU-minutes."]}}